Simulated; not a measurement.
{"formula": "AgWO4", "space_group": "P2/c", "property": "electric field gradients and quadrupole couplings", "method": {"name": "r²SCAN", "program": "dft", "known_error": "In our tests on 74 crystals, none a known magnet or with a U, 83 quadrupole couplings lay typically 10% from the measured ones, but small ones can be far off, and in four salts with nearly degenerate d orbitals Fe's Mössbauer splittings were mostly 1.6 to 3 times too large."}, "notes": ["The gradients are for atoms at rest. Vzz is the tensor's principal value of largest size. A coupling is the size of eQVzz/h, for the isotope's tabulated quadrupole moment Q (Stone, IAEA, INDC(NDS)-0833, 2021). A site's number counts its element's sites in the structure's order.", "Spin–orbit coupling is left out, which can move the gradients at and beside W. In our tests it moved some heavy elements' by next to nothing, and Bi's in Bi₂Se₃ by over half.", "We haven't compared a gradient at W with measurement, so the known error doesn't cover it.", "The gradients are those of the magnetic state, whose order, uneven filling of the orbitals or slight distortion can give a site a gradient or an asymmetry that the structure's symmetry forbids. Where it makes a site's atoms differ, the largest is given. An NQR line leaves out the hyperfine field of that order, which would split it.", "The remaining notes are on the crystal's structure and ground state.", "r²SCAN can choose the wrong magnetic order, or give one to a crystal that really has none."], "caution": "The crystal's structure or ground state is in some doubt; see the notes after the results.", "values": {"sites": {"Ag": {"Vzz_1e21_V_per_m2": 12.9, "asymmetry": 0.15}, "W": {"Vzz_1e21_V_per_m2": 18.5, "asymmetry": 0.74}, "O1": {"Vzz_1e21_V_per_m2": 4.88, "asymmetry": 0.53, "Vzz_axis": "at 60° to its shortest bond (to W)", "isotope": "17O", "quadrupole_coupling_size_MHz": 3.02, "highest_NQR_line_MHz": 0.864}, "O2": {"Vzz_1e21_V_per_m2": -4.5, "asymmetry": 0.73, "Vzz_axis": "at 69° to its shortest bond (to W)", "isotope": "17O", "quadrupole_coupling_size_MHz": 2.79, "highest_NQR_line_MHz": 0.771}}}, "structure": {"cell": {"a": 4.969, "b": 6.103, "c": 4.991, "beta": 93.4}, "sites": [["Ag", "2e", 0, 0.1812, 0.25], ["W", "2f", 0.5, 0.6685, 0.25], ["O", "4g", 0.2573, 0.1446, 0.5952], ["O", "4g", 0.2978, 0.4045, 0.0483]], "relaxed_in": "r²SCAN", "starting_structure": "a calculated one from the Open Quantum Materials Database"}, "ground_state": {"method": "r²SCAN", "program": "dft", "energy_above_hull_meV_per_atom": 44, "magnetic_order": "antiferromagnetic"}, "notes_on_the_results": {"notes": ["By Löwdin's projections, O1's p orbital along the axis of Vzz holds 1.56 electrons, and the two across it 1.65 each on average; O2's p orbital along the axis of Vzz holds 1.72 electrons, and the two across it 1.61 each on average. These counts move charge from anions to cations, so they compare only between sites with like neighbours, and to about 0.03 electron. In our tests an imbalance of under 0.2 electron followed the gradient poorly.", "The remaining notes are on the crystal's structure and ground state.", "Without a U, the gap in r²SCAN of a compound with moments on an open d shell can be several times too narrow."]}, "run_times": {"this_property": ["r²SCAN single point with electric field gradients (24 atoms, 300 k-points, spin-polarised): 61 s on 16 vCPUs (AMD EPYC).", "r²SCAN single point (24 atoms, 300 k-points, spin-polarised): 75 s on 16 vCPUs (AMD EPYC).", "Together these used 36 vCPU-minutes."]}}